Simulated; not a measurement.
{"formula": "ThSe", "space_group": "Pm-3m", "property": "optical response and colour of a metal", "method": {"name": "r²SCAN", "program": "dft", "known_error": "In our tests on 21 metals, its reflectance near 633 nm missed the measured one by 4 percentage points in the median, but by 19 to 28 in copper, TiN and AuAl₂, and in an earlier test by 38 in VN."}, "notes": ["The spectrum is that of independent particles, without local fields or spin–orbit coupling. The free electrons' damping isn't calculated, but taken as 0.1 eV. The transitions between bands are smeared by 0.1 eV, and their lifetimes, which would smooth peaks and dips, are left out.", "A reflectance is a flat surface's at normal incidence, and the colour is that of its mirror reflection in daylight. They and ε are means over polarisations. The film is free-standing and has that mean ε, and the sunlight is AM1.5G. The sphere is far smaller than the wavelength, and a value for a range is a mean over photon energy.", "The lowest plasmon is taken as the first energy at which ε₁ rises through zero with an ε₂ under 2, or under 5 if that zero is sharp. The strongest peak of energy loss can lie far higher. Over 8 eV ε₁ often grazes zero, so the plasmon can be many eV wide, and another zero could have counted. Its energy hasn't been tested against measurement.", "The remaining notes are on the crystal's structure and ground state.", "A real form can lie above another if it is made at high pressure or temperature. DFT can also misrank two forms, as r²SCAN puts rutile above anatase, and hcp Co above bcc."], "structure": {"cell": {"a": 3.664}, "sites": [["Th", "1a", 0, 0, 0], ["Se", "1b", 0.5, 0.5, 0.5]], "relaxed_in": "r²SCAN", "starting_structure": "a calculated one from the Materials Project"}, "values": {"unscreened_plasma_energy_of_free_electrons_eV": 4.89, "lowest_plasmon_eV": 10.96, "interband_onset_eV": null, "reflectance_percent": {"450 nm": 26, "550 nm": 38, "633 nm": 54, "650 nm": 53}, "permittivity_at_633_nm": {"ε1": -4.5, "ε2": 11}, "interband_ε2": {"0.5 eV": 30, "0.75 eV": 23, "1 eV": 20, "1.25 eV": 25, "1.5 eV": 18, "2 eV": 9.5, "3 eV": 6.5, "5 eV": 18}, "plasmonic_quality_−ε1/ε2_at_633_nm": 0.42, "colour_CIELAB": {"L*": 71, "a*": 7, "b*": 17, "C*": 18}, "sunlight_absorbed_by_an_opaque_piece_percent": 46, "daylight_through_a_10_nm_film_percent": 48, "absorption_of_a_small_sphere_in_water_um2_per_um3": {"400 to 700 nm": 25, "700 to 1350 nm": 7.4}, "mean_interband_ε2_from_800_to_2500_nm": 23}, "ground_state": {"method": "r²SCAN", "program": "dft", "energy_above_hull_meV_per_atom": 172, "magnetic_order": "none"}, "notes_on_the_results": {"notes": ["The mean ε₁ first rises through zero at 2.30 eV, but with an ε₂ of 7.4 that is too damped to count as a plasmon. The lowest zero that is sharp, or has little loss, is the plasmon at 10.96 eV.", "Up to 8 eV, the mean ε₂ of the transitions between bands has local peaks of 26 at 1.3 eV and 19 at 5.0 eV. It is already over 1 at 0.3 eV, the lowest energy that is looked at, so no onset is given. A clear window, in which it stays under 1 just above the plasmon, is looked for only where the plasmon lies under 5 eV.", "Between 0.5 and 5 eV, a small sphere of it in water absorbs with its most prominent peak at 2.56 eV, where its cross-section for each volume is 31 μm² per μm³ and ε is 0.47 + 6.4i. The sphere's plasmon needs ε₁ near −3.5 and a small ε₂.", "The remaining notes are on the crystal's structure and ground state.", "The crystal lies 172 meV per atom above another structure of this formula, one from our own calculations in space group P4/nmm."]}, "run_times": {"this_property": ["r²SCAN single point with independent-particle optics (2 atoms, 1,372 k-points, 42 bands, k·p interpolation between the k-points): 21 s on 4 vCPUs (Intel Xeon)."]}}